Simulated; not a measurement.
{"formula": "KClO3", "space_group": "P2_1/m", "property": "relaxed structure and ground state", "method": {"name": "r²SCAN", "program": "VASP 6.6.1", "in_general": "The crystal is relaxed with density functional theory in VASP, a plane-wave PAW code, using r²SCAN, a meta-GGA functional, with spin. DFT starts from a learned potential's guess (PET-MAD or PET-OMat) where that lies near the starting structure, and from the starting structure too where the guess goes far. A few collinear magnetic orders are tried wherever a moment survives, and the relaxation keeps the starting symmetry unless such an order lowers it. All this is at 0 K, for perfectly ordered crystals, without zero-point energy, spin–orbit coupling, a Hubbard U or long-range dispersion forces. VASP gives the energies, forces and stresses, and our own optimiser moves the atoms and the cell, with the stress corrected for the finite cutoff."}, "values": {"volume_Å3_per_atom": 17.01, "density_g_per_cm3": 2.39, "formation_energy_eV_per_atom": -0.8, "cohesive_energy_eV_per_atom": 2.91, "band_gap_eV": 5.98, "least_direct_gap_eV": 5.98, "magnetic_order": "none"}, "structure": {"cell": {"a": 4.654, "b": 5.564, "c": 6.909, "beta": 108.06}, "sites": [["K", "2e", 0.1483, 0.25, 0.2901], ["Cl", "2e", 0.4467, 0.25, 0.826], ["O", "2e", 0.783, 0.25, 0.8816], ["O", "4f", 0.3386, 0.0349, 0.695]], "relaxed_in": "r²SCAN", "starting_structure": "a measured one from the Crystallography Open Database", "before_relaxation": {"space_group": "P2_1/m", "cell": {"a": 4.63, "b": 5.568, "c": 6.968, "beta": 108.37}, "sites": [["K", "2e", 0.1469, 0.25, 0.2914], ["Cl", "2e", 0.4465, 0.25, 0.8255], ["O", "2e", 0.7844, 0.25, 0.8835], ["O", "4f", 0.3399, 0.0361, 0.6943]]}}, "measured": ["Measured at an unlisted temperature: a = 4.630 Å, b = 5.568 Å, c = 6.968 Å and β = 108.37° (Acta Crystallographica B 37, 913, 1981; COD 2106873). The relaxed volume is 0.2% smaller. In the measured cell, the relaxed fractional coordinates put every atom within 0.02 Å of its measured place."], "notes_on_the_results": {"notes": ["Relaxed KClO₃: space group P2_1/m, 10 atoms in the primitive cell, 17.01 Å³ per atom, 2.39 g/cm³", "Neighbours: K has 9 O at 2.79 to 3.08 Å. Cl has 3 O at 1.49 Å. O1 has 1 Cl at 1.49 Å and 3 K (1 at 2.81 and 2 at 3.08 Å). O2 has 1 Cl at 1.49 Å and 3 K (1 at 2.79, 1 at 2.84 and 1 at 2.92 Å).", "Formation energy: −0.800 eV per atom, from bcc K (space group Im-3m), Cl₂ molecules and O₂ molecules.", "Cohesive energy: 2.91 eV per atom, from free atoms. The elements' own are K 0.85, Cl 1.28, O 2.81.", "Magnetism: no moments survive from a start with parallel spins.", "Band gap (r²SCAN): 5.98 eV, direct, at a point near k = (0.5, 0.28, −0.49). The valence bands are as high at a point near k = (0.5, 0.19, −0.5), to within 0.01 eV. Here k is in the reciprocal axes of the conventional cell."]}, "run_times": {"this_calculation": ["VASP, r²SCAN single point, 2 runs (10 atoms): 2.4 min (36 k-points, spin-polarised, light settings) and 3.2 min (144 k-points) on 4 vCPUs (AMD EPYC).", "The learned potential PET-OMat, finite-difference Hessian to precondition DFT's relaxation (10 atoms): 15 s on 4 vCPUs (AMD EPYC).", "VASP, r²SCAN relaxation (10 atoms, 36 k-points, 5 steps): 5.8 min on 4 vCPUs (AMD EPYC).", "VASP, r²SCAN single point with band energies (10 atoms, 60 k-points, bands at 196 k-points): 8.4 min on 4 vCPUs (AMD EPYC).", "Together these used 80 vCPU-minutes."]}}